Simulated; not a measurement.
{"material": "amorphous Hf₇₄Ti₁₅Sc₁₁ oxide", "nominal_atomic_percent": {"Hf": 25.13, "O": 66.04, "Sc": 3.74, "Ti": 5.09}, "how_its_cells_were_made": "The learned potential PET-MAD-S 1.6 cooled 6 melts of about 100 atoms (starting temperature 4100 to 4500 K) at 91 to 280 K/ps, with its pressure corrected to DFT's, to 45% of their starting temperature, and then to 300 K in a few ps. VASP, in r²SCAN+rVV10 without spin, then relaxed each glass's atoms and volume at 0 K. Springs kept the hot anions from pairing. So fast a quench leaves more disorder than a real glass has, and the composition may really crystallise or unmix.", "cell": "Number 4 of 6. One cell's values scatter about the glass's.", "atoms_in_the_cell": {"Hf": 25, "O": 66, "Sc": 4, "Ti": 5}, "structure": {"method": "A learned potential's quench, last relaxed in r²SCAN+rVV10 by our DFT code.", "cubic_cell_side_angstrom": 10.736, "positions_angstrom": {"Hf": [[4.96, 10.45, 10.41], [5.94, 7.83, 7.72], [6.82, 2.86, 10.36], [0.16, 4.78, 7.33], [2.69, 7.44, 8.28], [4.32, 2.48, 2.08], [3.1, 7.7, 1.31], [7.89, 8.01, 0.3], [1.37, 6.62, 4.06], [6.91, 6.73, 3.43], [9.9, 1.61, 5.89], [4.69, 5.15, 6.01], [7.63, 4.47, 7.69], [9.28, 7.05, 5.64], [3.88, 8.58, 5.02], [7.19, 3.76, 4.4], [10.13, 9.67, 3.28], [2.17, 3.5, 4.5], [9.58, 0.25, 0.36], [7.46, 9.85, 5.4], [6.34, 0.95, 7.8], [10.09, 3.05, 2.81], [8.97, 9.1, 8.28], [2.51, 10.68, 2.65], [1.49, 0.16, 8.9]], "O": [[0.44, 3.34, 1.16], [10.48, 7.83, 4.0], [2.96, 1.68, 3.83], [9.11, 5.85, 7.41], [4.1, 7.14, 6.68], [3.17, 3.96, 2.71], [3.17, 10.4, 9.72], [2.9, 5.47, 4.92], [4.12, 4.41, 8.01], [2.9, 1.33, 1.3], [1.52, 5.98, 8.13], [8.13, 1.67, 0.54], [0.27, 1.27, 10.18], [7.39, 6.6, 1.58], [10.35, 8.59, 6.77], [5.66, 0.79, 1.51], [4.36, 1.48, 7.34], [9.77, 7.21, 10.47], [0.2, 5.87, 5.6], [9.38, 10.51, 4.94], [7.51, 2.49, 8.48], [1.25, 6.81, 1.76], [9.37, 3.32, 6.79], [6.67, 4.71, 9.5], [0.75, 4.66, 3.33], [5.76, 9.85, 8.57], [10.72, 9.56, 9.7], [0.95, 9.68, 1.64], [2.79, 8.04, 3.3], [1.9, 9.2, 7.84], [6.26, 0.72, 5.77], [8.23, 0.02, 7.27], [1.96, 7.93, 5.63], [3.11, 10.22, 5.86], [5.68, 5.29, 4.21], [8.05, 8.16, 4.25], [2.02, 7.84, 10.29], [5.69, 8.87, 5.91], [6.46, 3.65, 6.24], [10.61, 3.95, 9.19], [3.91, 3.22, 5.63], [8.24, 5.55, 4.57], [7.52, 7.74, 9.1], [5.54, 1.48, 9.68], [7.15, 10.35, 3.33], [3.86, 9.58, 1.38], [9.74, 0.96, 2.36], [5.2, 3.56, 0.63], [0.37, 2.36, 4.47], [9.28, 9.12, 1.42], [5.38, 8.04, 3.31], [0.54, 0.51, 7.01], [2.51, 4.21, 10.4], [1.11, 10.25, 4.19], [3.87, 5.99, 1.04], [1.59, 3.45, 6.57], [6.34, 5.98, 7.04], [4.33, 10.32, 3.72], [7.88, 8.25, 6.75], [4.52, 7.1, 9.21], [8.24, 10.03, 9.96], [6.17, 9.03, 0.75], [2.17, 2.11, 8.81], [8.21, 3.58, 2.46], [8.48, 2.18, 4.46], [5.86, 2.48, 3.48]], "Sc": [[7.47, 1.46, 2.55], [4.33, 1.1, 5.29], [1.92, 4.85, 1.47], [4.52, 5.1, 10.07]], "Ti": [[3.22, 2.92, 7.51], [0.34, 8.19, 0.34], [1.04, 3.06, 10.11], [5.63, 9.72, 2.46], [1.18, 9.56, 6.09]]}}, "density": {"method": "The volume that VASP's r²SCAN+rVV10 gave after the learned potential's quench.", "known_error": "It was 4% from the measured density (root mean square) in 45 oxide glasses and dense films.", "g_per_cm3": 7.97}, "thermal_conductivity": {"method": "Calculated by the harmonic theory of Allen and Feldman, in r²SCAN+rVV10 without spin, by our plane-wave PAW DFT code. That relaxed the cell's atoms again at its volume, to 0.003 eV/Å, and found its force constants by perturbation theory, at 500 eV and Γ. They were interpolated to 4×4×4 wavevectors, with the long-ranged forces of the Born charges. A mode's diffusivity sums its couplings to the others by the heat flux, and we gave that sum's delta function a Gaussian's standard deviation of 1.2 meV, which is four spacings of the lower half of the modes. The modes have Bose–Einstein statistics, and the structure is frozen at every temperature. Anharmonicity, the long free paths of sound waves, any electrons' heat and a film's interfaces are left out.", "known_error": "It usually reads low, and it failed its check on films. For about 55 bulk oxide glasses at room temperature, it gave a median 0.8 of the measured value, and 0.65 to 1.1 for eight in ten. About a quarter of those were measured as diffusivities, which we multiplied by our own heat capacities. For 19 oxide and nitride films the median was 0.8 too, but that range was 0.5 to 1.6, and it predicted the changes between one laboratory's films no better than assuming none. In–Zn and In–Ga–Zn oxides read 0.45 to 0.75, and no oxide of Hf or Zr could be checked. Other temperatures are nearly unchecked, and the cold values can be much lower still, as Si₃N₄'s was at 100 K.", "at_300_k_w_per_m_k": 0.807, "along_x_y_and_z_at_300_k_w_per_m_k": [0.801, 0.776, 0.845], "by_temperature_w_per_m_k": {"100 K": 0.378, "150 K": 0.533, "200 K": 0.653, "250 K": 0.743, "300 K": 0.807, "400 K": 0.889, "500 K": 0.935, "600 K": 0.963}}, "dielectric_response": {"method": "Perturbation theory in r²SCAN+rVV10 by our DFT code, on a shifted 2×2×2 mesh, with the ions' part from the harmonic modes at Γ. One soft mode can dominate that part in a cell.", "known_error": "These weren't themselves checked against measurements. In 356 oxide cells both constants were a median 2% above those of a method in VASP, whose static constant erred by about 25% against measured oxides. That one was 1.6 to 1.8 times too high for five of nine films with much La or Zr, and only 0.4 to 0.6 of the four highest measured constants, those of Nb₂O₅, SrTa₂O₆, LaLuO₃ and a bismuth borate.", "electronic_dielectric_constant": 4.41, "static_dielectric_constant": 18.3, "mean_born_charges_e": {"Hf": 4.98, "O": -2.48, "Sc": 3.76, "Ti": 4.76}}, "notes_on_the_results": {"remarks": ["1 of the 6 melts showed Bragg peaks at first, and ended amorphous only when cooled again, faster."]}, "run_times": ["r²SCAN+rVV10 relaxation, perturbation theory with a field and Allen–Feldman sums in our DFT code (100 atoms): 853 s on 16 vCPUs (AMD EPYC)."]}